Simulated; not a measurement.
{"molecule": "TiCp2Cl2", "what": "How dichlorobis(cyclopentadienyl)titanium ionises, takes up an electron and breaks into ions, in the gas", "formula": "C10H10Cl2Ti", "ligands": {"Cp": "cyclopentadienyl"}, "about": "Each species is calculated as one molecule in vacuum, in its lowest form found. Molecules are chosen to fill series, and some have never been made.", "series": ["The ions of MCp2Cl2, in the gas", "The ions of TiCl2X2, in the gas", "The ions of TiCpₙCl2, in the gas", "The ions of TiCp₄₋ₙClₙ, in the gas", "The ions of TiCp2Clₙ, in the gas", "Ions by the loss of Cp from MCp2Cl2, in the gas", "Ions by the loss of X from TiCl2X2, in the gas", "Ions by the loss of Cp from TiCp2Clₙ, in the gas", "Ions by the loss of Cl from MCp2Cl2, in the gas", "Ions by the loss of Cl from TiCl2X2, in the gas", "Ions by the loss of Cl from TiCpₙCl2, in the gas", "Ions by the loss of Cl from TiCp₄₋ₙClₙ, in the gas"], "method": {"program": "PySCF 2.15.1, with density fitting. Our own code converges most of its orbitals, by direct minimisation, moves the atoms, and does some of its sums in a faster order.", "structures": "Relaxed in ωB97X-D3(BJ) and def2-TZVP (def2-SVP on C and H past 12 atoms), with core potentials beyond Kr, and with diffuse s and p functions for an anion. Differences of its forces gave the harmonic vibrations. Hirshfeld's charges and spins rest on spherical, spin-restricted Hartree–Fock atoms in their ground configurations, with fractional fillings.", "search": "A neutral's shapes, conformers and spins were searched with the learned potential OrbMol-v2, and then with DFT. Each ion was relaxed in its likely spins, first in def2-SVP, from the neutral's structure, from forms that the potential proposed and, with up to 8 atoms, from stretched and bent ones. It's the lowest form that any start reached, even if its bonds changed. Other isomers weren't searched for, and may lie lower.", "energies": "Differences of single points on those structures, with all electrons and scalar relativity (X2C), in x2c-TZVPPall with diffuse s, p and d functions (on H, x2c-TZVPall with a diffuse s). Each electronic state is the lowest found in ωB97X-D3(BJ), and the other methods start from it. Open shells are unrestricted, and so is a singlet where that was found to lower it. The main method is ωB97M-V, whose VV10 term is added after convergence, and B2GP-PLYP is a double hybrid. Each species has the spin that is lowest in ωB97M-V, unless all three other functionals put another lower. PBE0, and r²SCAN more so, tend to spread a hole or an extra electron too widely, which makes such ions too stable. An anion counts only if it holds its electron, in ωB97M-V and at its own structure, since the energy of one that doesn't depends on the basis.", "shared_terms": "Every method's value includes the same spin–orbit shift, from two-component X2C with Boettger's screening, in a split-valence basis, with 30% exact and 70% non-collinear Slater exchange, whose spin part is scaled where a transition metal's spin would otherwise change. In tests that scaling itself lowered a state by up to 0.14 eV (2% of an ionisation energy), and which states had it isn't recorded. The shift can also miss much of a degenerate level's lowering, which matters most in small radicals of heavy metals. Adiabatic values and thresholds are for 0 K, with the same unscaled zero-point energies. Vertical ones have none. An affinity is positive where the anion lies below the neutral.", "neutrals_whose_search_was_refined_in_PBE0-D3(BJ)_in_dft": ["TiCp2Cl2", "TiCpCl2", "Cp", "TiCp2Cl"]}, "checks_against_measurements": ["On 24 measured vertical ionisation energies of transition metals' compounds (d⁰ and d¹⁰ halides and oxides, metallocenes and two carbonyls), ωB97M-V is off by a mean of 0.22 eV (2.3%), which passes the limit of 5% that was set beforehand, as do its trends. It had no case like this one, so this counts as unchecked.", "On 23 measured adiabatic ionisation energies of transition metals' compounds (small oxides, carbonyls, Cp compounds and three monofluorides), ωB97M-V is off by a mean of 0.22 eV (2.9%), which passes the limit of 5% that was set beforehand, as do its trends. It had no case like this one, so this counts as unchecked.", "On 36 measured adiabatic electron affinities of transition metals' compounds (mostly oxides and carbonyls, with only two halides), ωB97M-V is off by a mean of 0.20 eV (9.8%), which passes the limit of 12% that was set beforehand, as do its trends. It had no case like this one, so this counts as unchecked.", "On 14 measured vertical detachment energies (two thirds of them of metal halides' closed-shell anions), ωB97M-V is off by a mean of 0.13 eV (2.7%), but that is too few to judge. It gave no value for 1 more. Its mean signed error is -2.0%, and its largest is 0.22 eV. Its differences between related molecules are 17% off, and 5 of the 5 that are clearly not zero have the right sign. The other methods' mean errors are PBE0-D3(BJ) 11.1% on 14, r²SCAN-D4 15.0% on 14, B2GP-PLYP-D3(BJ) 5.4% on 14, CCSD(T) 1.2% on 14.", "On 16 measured thresholds of dissociative ionisation (of halomethanes, three hydrides and three carbonyls), ωB97M-V is off by a mean of 0.25 eV (2.1%), which passes the limit of 3% that was set beforehand, as do its trends. It had no case like this one, so this counts as unchecked.", "Vertical affinities and the other thresholds have no check of their own."], "check_of_the_search": "120 of these molecules, of up to 25 atoms, were drawn at random and calculated again from other starts, with twice the search. Of 63 main-group ones, 59 kept their ionisation energies and adiabatic affinity within 0.05 eV (about 0.5% of an ionisation energy), and in 1 a value changed by over 0.2 eV or only one search found the ion. Of 57 with a transition metal, 54 kept their ionisation energies and adiabatic affinity within 0.05 eV (about 0.5% of an ionisation energy), and in none a value changed by over 0.2 eV or only one search found the ion.", "check_in_a_second_code": "Psi4 1.11 repeated ωB97M-V's single points for 56 small molecules drawn at random, from its own first guess and with no search for the electronic state. Of 99 adiabatic ionisation energies and affinities, 88 agree within 0.02 eV (about 0.2% of an ionisation energy, or 1% of an affinity), and 9 differ by over 0.1 eV. In 8 of those Psi4's total energies are the higher, as they would be if it stopped in a higher state. The median difference is 0.3 meV. ", "doubts": ["For 53 smaller compounds of Ti(IV), ωB97M-V's adiabatic affinities were a median 0.24 eV (14%) above CCSD(T)'s, its covalent bond energies 0.31 eV (8%) below, and its thresholds of attachment 0.37 eV (15%) below. The double hybrid's medians were within about 0.1 eV."], "ionisation": {"vertical_ionisation_energy": {"eV": {"ωB97M-V": 8.5, "PBE0-D3(BJ)": 8.18, "r²SCAN-D4": 8.0, "B2GP-PLYP-D3(BJ)": 8.37}, "agreement": "They agree on its sign, and span 0.50 eV (6% of ωB97M-V's).", "of_which_eV": {"spin–orbit": 0.0}}, "adiabatic_ionisation_energy": {"eV": {"ωB97M-V": 8.24, "PBE0-D3(BJ)": 7.97, "r²SCAN-D4": 7.82, "B2GP-PLYP-D3(BJ)": 8.18}, "agreement": "They agree on its sign, and span 0.42 eV (5% of ωB97M-V's).", "of_which_eV": {"zero-point": -0.05, "spin–orbit": 0.0}}, "the_ion's_relaxation_from_the_neutral's_structure_in_ωB97M-V_eV": -0.21, "the_orbital_that_is_emptied_in_ωB97M-V": {"percent_on": {"C 2p": 61, "Cl 3p": 28, "Ti 3d": 9}, "rms_radius_Å": 2.5, "without_that_electron_it_is_a": "doublet"}}, "attachment": {"vertical_electron_affinity": {"eV": {"ωB97M-V": 1.62, "PBE0-D3(BJ)": 1.43, "r²SCAN-D4": 1.22, "B2GP-PLYP-D3(BJ)": 1.01}, "agreement": "They agree on its sign, and span 0.61 eV (38% of ωB97M-V's).", "of_which_eV": {"spin–orbit": 0.0}}, "adiabatic_electron_affinity": {"eV": {"ωB97M-V": 2.09, "PBE0-D3(BJ)": 1.85, "r²SCAN-D4": 1.68, "B2GP-PLYP-D3(BJ)": 1.44}, "agreement": "They agree on its sign, and span 0.65 eV (31% of ωB97M-V's).", "of_which_eV": {"zero-point": 0.08, "spin–orbit": 0.0}}, "anion's_vertical_detachment_energy": {"eV": {"ωB97M-V": 2.27, "PBE0-D3(BJ)": 2.04, "r²SCAN-D4": 1.79, "B2GP-PLYP-D3(BJ)": 1.58}, "agreement": "They agree on its sign, and span 0.69 eV (30% of ωB97M-V's).", "of_which_eV": {"spin–orbit": 0.0}}, "the_ion's_relaxation_from_the_neutral's_structure_in_ωB97M-V_eV": -0.39, "the_extra_electron's_orbital_in_the_relaxed_anion_in_ωB97M-V": {"percent_on": {"Ti 3d": 79, "Cl 3p": 10, "C 2p": 5, "beyond the free atoms' filled and partly filled shells": 5}, "rms_radius_Å": 1.4, "without_that_electron_it_is_a": "singlet"}}, "breaking": {"a_threshold_is": "The least energy that an electron has to bring, for two parts at rest in their lowest forms. An ion can appear later than that, since no barrier or rate of breaking is calculated, and attachment happens only at the molecule's resonances, which aren't calculated either. A negative threshold means that the step gives out energy. To break a bond into neutrals or an ion pair, an electron usually has to excite the molecule first, which can take several eV more than the energy given. Only the breaks that are listed were calculated, and another, such as one within a ligand or the loss of H2 or HX, may need less.", "breaks": [{"parts": [{"species": "TiCpCl2", "name": "dichloro(cyclopentadienyl)titanium", "spins": {"TiCpCl2": "doublet", "TiCpCl2⁺": "singlet", "TiCpCl2⁻": "triplet"}, "in_ωB97M-V_eV": {"adiabatic ionisation energy": 7.9, "adiabatic electron affinity": 1.56}}, {"species": "Cp", "name": "cyclopentadienyl radical", "spins": {"Cp": "doublet", "Cp⁺": "triplet", "Cp⁻": "singlet"}, "in_ωB97M-V_eV": {"adiabatic ionisation energy": 8.32, "adiabatic electron affinity": 1.78}}], "thresholds": [{"bond dissociation energy at 0 K": "TiCp2Cl2 → TiCpCl2 + Cp", "eV": {"ωB97M-V": 2.15, "PBE0-D3(BJ)": 2.24, "r²SCAN-D4": 2.34, "B2GP-PLYP-D3(BJ)": 2.86}, "agreement": "They agree on its sign, and span 0.71 eV (33% of ωB97M-V's).", "of_which_eV": {"zero-point": -0.25, "spin–orbit": 0.0}}, {"dissociative ionisation": "e⁻ + TiCp2Cl2 → TiCpCl2⁺ + Cp + 2 e⁻", "eV": {"ωB97M-V": 10.05, "PBE0-D3(BJ)": 9.97, "r²SCAN-D4": 9.88, "B2GP-PLYP-D3(BJ)": 10.35}, "agreement": "They agree on its sign, and span 0.47 eV (5% of ωB97M-V's).", "of_which_eV": {"zero-point": -0.24, "spin–orbit": 0.0}, "dissociation_energy_of_TiCp2Cl2⁺_into_these_in_ωB97M-V_eV": 1.81}, {"dissociative ionisation": "e⁻ + TiCp2Cl2 → TiCpCl2 + Cp⁺ + 2 e⁻", "eV": {"ωB97M-V": 10.47, "PBE0-D3(BJ)": 10.48, "r²SCAN-D4": 10.54, "B2GP-PLYP-D3(BJ)": 11.04}, "agreement": "They agree on its sign, and span 0.57 eV (5% of ωB97M-V's).", "of_which_eV": {"zero-point": -0.17, "spin–orbit": 0.0}, "dissociation_energy_of_TiCp2Cl2⁺_into_these_in_ωB97M-V_eV": 2.23}, {"dissociative attachment": "e⁻ + TiCp2Cl2 → TiCpCl2⁻ + Cp", "eV": {"ωB97M-V": 0.59, "PBE0-D3(BJ)": 0.8, "r²SCAN-D4": 0.98, "B2GP-PLYP-D3(BJ)": 1.53}, "agreement": "They agree on its sign, and span 0.94 eV (159% of ωB97M-V's).", "of_which_eV": {"zero-point": -0.31, "spin–orbit": 0.0}, "dissociation_energy_of_TiCp2Cl2⁻_into_these_in_ωB97M-V_eV": 2.69}, {"dissociative attachment": "e⁻ + TiCp2Cl2 → TiCpCl2 + Cp⁻", "eV": {"ωB97M-V": 0.37, "PBE0-D3(BJ)": 0.51, "r²SCAN-D4": 0.65, "B2GP-PLYP-D3(BJ)": 1.02}, "agreement": "They agree on its sign, and span 0.65 eV (176% of ωB97M-V's).", "of_which_eV": {"zero-point": -0.25, "spin–orbit": 0.0}, "dissociation_energy_of_TiCp2Cl2⁻_into_these_in_ωB97M-V_eV": 2.46}, {"ion pair": "e⁻ + TiCp2Cl2 → TiCpCl2⁺ + Cp⁻ + e⁻", "eV": {"ωB97M-V": 8.26, "PBE0-D3(BJ)": 8.24, "r²SCAN-D4": 8.19, "B2GP-PLYP-D3(BJ)": 8.51}, "agreement": "They agree on its sign, and span 0.32 eV (4% of ωB97M-V's).", "of_which_eV": {"zero-point": -0.23, "spin–orbit": 0.0}}]}, {"parts": [{"species": "TiCp2Cl", "name": "chlorobis(cyclopentadienyl)titanium", "spins": {"TiCp2Cl": "doublet", "TiCp2Cl⁺": "singlet", "TiCp2Cl⁻": "triplet"}, "in_ωB97M-V_eV": {"adiabatic ionisation energy": 6.9, "adiabatic electron affinity": 0.85}}, {"species": "Cl", "name": "chlorine atom", "spins": {"Cl": "doublet", "Cl⁺": "triplet", "Cl⁻": "singlet"}, "in_ωB97M-V_eV": {"adiabatic ionisation energy": 12.99, "adiabatic electron affinity": 3.59}}], "thresholds": [{"bond dissociation energy at 0 K": "TiCp2Cl2 → TiCp2Cl + Cl", "eV": {"ωB97M-V": 2.96, "PBE0-D3(BJ)": 3.08, "r²SCAN-D4": 3.32, "B2GP-PLYP-D3(BJ)": 3.53}, "agreement": "They agree on its sign, and span 0.57 eV (19% of ωB97M-V's).", "of_which_eV": {"zero-point": -0.08, "spin–orbit": -0.04}}, {"dissociative ionisation": "e⁻ + TiCp2Cl2 → TiCp2Cl⁺ + Cl + 2 e⁻", "eV": {"ωB97M-V": 9.86, "PBE0-D3(BJ)": 9.84, "r²SCAN-D4": 9.97, "B2GP-PLYP-D3(BJ)": 9.94}, "agreement": "They agree on its sign, and span 0.13 eV (1% of ωB97M-V's).", "of_which_eV": {"zero-point": -0.05, "spin–orbit": -0.04}, "dissociation_energy_of_TiCp2Cl2⁺_into_these_in_ωB97M-V_eV": 1.62}, {"dissociative ionisation": "e⁻ + TiCp2Cl2 → TiCp2Cl + Cl⁺ + 2 e⁻", "eV": {"ωB97M-V": 15.94, "PBE0-D3(BJ)": 16.05, "r²SCAN-D4": 16.35, "B2GP-PLYP-D3(BJ)": 16.42}, "agreement": "They agree on its sign, and span 0.48 eV (3% of ωB97M-V's).", "of_which_eV": {"zero-point": -0.08, "spin–orbit": -0.01}, "dissociation_energy_of_TiCp2Cl2⁺_into_these_in_ωB97M-V_eV": 7.71}, {"dissociative attachment": "e⁻ + TiCp2Cl2 → TiCp2Cl⁻ + Cl", "eV": {"ωB97M-V": 2.11, "PBE0-D3(BJ)": 2.3, "r²SCAN-D4": 2.56, "B2GP-PLYP-D3(BJ)": 2.93}, "agreement": "They agree on its sign, and span 0.82 eV (39% of ωB97M-V's).", "of_which_eV": {"zero-point": -0.18, "spin–orbit": -0.04}, "dissociation_energy_of_TiCp2Cl2⁻_into_these_in_ωB97M-V_eV": 4.2}, {"dissociative attachment": "e⁻ + TiCp2Cl2 → TiCp2Cl + Cl⁻", "eV": {"ωB97M-V": -0.63, "PBE0-D3(BJ)": -0.44, "r²SCAN-D4": -0.25, "B2GP-PLYP-D3(BJ)": 0.02}, "agreement": "They leave its sign open, as one is within 0.05 eV of zero, and span 0.65 eV (103% of ωB97M-V's).", "of_which_eV": {"zero-point": -0.08, "spin–orbit": 0.0}, "dissociation_energy_of_TiCp2Cl2⁻_into_these_in_ωB97M-V_eV": 1.47}, {"ion pair": "e⁻ + TiCp2Cl2 → TiCp2Cl⁺ + Cl⁻ + e⁻", "eV": {"ωB97M-V": 6.27, "PBE0-D3(BJ)": 6.32, "r²SCAN-D4": 6.4, "B2GP-PLYP-D3(BJ)": 6.43}, "agreement": "They agree on its sign, and span 0.16 eV (3% of ωB97M-V's).", "of_which_eV": {"zero-point": -0.05, "spin–orbit": 0.0}}]}], "notes": ["In ωB97M-V the lowest dissociative ionisation here is e⁻ + TiCp2Cl2 → TiCp2Cl⁺ + Cl + 2 e⁻, at 9.86 eV. Another is lower in r²SCAN-D4.", "In ωB97M-V the lowest dissociative attachment here is e⁻ + TiCp2Cl2 → TiCp2Cl + Cl⁻, at -0.63 eV. It's the lowest in the other methods too."]}, "structures": [{"species": "TiCp2Cl2", "spin": "singlet", "in_ωB97X-D3(BJ)": {"parts": [{"part": "Ti", "count": 1, "Hirshfeld_charge_e": 0.31}, {"part": "Cp", "count": 2, "distances_Å": {"Ti–C": [2.338, 2.356, 2.363, 2.373, 2.389]}, "Hirshfeld_charge_e": 0.09}, {"part": "Cl", "count": 2, "distances_Å": {"Ti–Cl": 2.32}, "Hirshfeld_charge_e": -0.25}], "angles_degrees": {"Cl–Ti–Cl": [96], "Cl–Ti–Cp": [105, 106, 107], "Cp–Ti–Cp": [132]}, "zero_point_energy_eV": 4.785, "atoms_Å": "Ti 0.000 0.000 0.000; C -0.441 -0.645 -2.258; C -1.164 0.534 -1.998; C -2.130 0.246 -0.994; C -1.985 -1.104 -0.626; C -0.909 -1.652 -1.382; H 0.388 -0.744 -2.953; H -0.981 1.509 -2.445; H -2.823 0.962 -0.556; H -2.583 -1.632 0.114; H -0.536 -2.673 -1.330; C 1.431 -0.163 1.886; C 0.166 0.214 2.374; C -0.754 -0.814 2.057; C -0.028 -1.869 1.435; C 1.313 -1.460 1.313; H 2.329 0.451 1.893; H -0.080 1.166 2.836; H -1.817 -0.808 2.289; H -0.439 -2.819 1.100; H 2.112 -2.013 0.824; Cl 2.054 0.263 -1.046; Cl -0.357 2.263 0.367"}}, {"species": "TiCp2Cl2⁺", "spin": "doublet", "⟨S²⟩_in_ωB97M-V": 0.78, "starts_relaxed": {"by the learned potential": 28, "by DFT": 3}, "in_ωB97X-D3(BJ)": {"parts": [{"part": "Ti", "count": 1, "Hirshfeld_charge_e": 0.32, "Hirshfeld_spin": -0.03}, {"part": "Cp", "count": 2, "distances_Å": {"Ti–C": [2.37, 2.385, 2.386, 2.398, 2.419]}, "Hirshfeld_charge_e": 0.45, "Hirshfeld_spin": 0.42}, {"part": "Cl", "count": 2, "distances_Å": {"Ti–Cl": 2.229}, "Hirshfeld_charge_e": -0.12, "Hirshfeld_spin": 0.1}], "angles_degrees": {"Cl–Ti–Cl": [96], "Cl–Ti–Cp": [108, 109], "Cp–Ti–Cp": [125]}, "zero_point_energy_eV": 4.731, "atoms_Å": "Ti 0.000 0.000 0.000; C -0.475 -0.763 -2.210; C -1.263 0.414 -1.963; C -2.193 0.114 -0.931; C -2.007 -1.228 -0.562; C -0.913 -1.764 -1.343; H 0.319 -0.847 -2.949; H -1.156 1.371 -2.475; H -2.921 0.806 -0.509; H -2.623 -1.790 0.139; H -0.543 -2.789 -1.311; C 1.372 -0.309 1.907; C 0.087 0.129 2.380; C -0.847 -0.860 2.068; C -0.143 -1.947 1.426; C 1.209 -1.585 1.305; H 2.305 0.248 1.992; H -0.111 1.069 2.892; H -1.906 -0.844 2.326; H -0.575 -2.908 1.149; H 1.998 -2.174 0.839; Cl 1.977 0.265 -0.995; Cl -0.361 2.172 0.342"}}, {"species": "TiCp2Cl2⁻", "spin": "doublet", "⟨S²⟩_in_ωB97M-V": 0.75, "starts_relaxed": {"by the learned potential": 28, "by DFT": 2}, "in_ωB97X-D3(BJ)": {"parts": [{"part": "Ti", "count": 1, "Hirshfeld_charge_e": 0.27, "Hirshfeld_spin": 0.87}, {"part": "Cp", "count": 2, "distances_Å": {"Ti–C": [2.376, 2.38, 2.405, 2.426, 2.431]}, "Hirshfeld_charge_e": -0.26, "Hirshfeld_spin": 0.03}, {"part": "Cl", "count": 2, "distances_Å": {"Ti–Cl": 2.464}, "Hirshfeld_charge_e": -0.38, "Hirshfeld_spin": 0.04}], "angles_degrees": {"Cl–Ti–Cl": [89], "Cl–Ti–Cp": [107], "Cp–Ti–Cp": [132]}, "zero_point_energy_eV": 4.703, "atoms_Å": "Ti 0.000 0.000 0.000; C -1.213 0.463 -1.995; C -2.160 0.172 -0.973; C -2.001 -1.184 -0.615; C -0.951 -1.732 -1.407; C -0.488 -0.717 -2.271; H -1.021 1.446 -2.420; H -2.833 0.890 -0.508; H -2.558 -1.709 0.160; H -0.558 -2.747 -1.346; H 0.357 -0.796 -2.952; C 1.468 -0.112 1.874; C 0.213 0.249 2.411; C -0.689 -0.812 2.177; C 0.029 -1.856 1.526; C 1.358 -1.423 1.332; H 2.342 0.533 1.803; H -0.042 1.222 2.826; H -1.748 -0.818 2.433; H -0.386 -2.809 1.200; H 2.144 -1.960 0.804; Cl 2.132 0.441 -1.155; Cl -0.309 2.426 0.309"}}], "run_times": ["ωB97X-D3(BJ) relaxations of a neutral species, with its vibrations, and its single points in four functionals and with spin–orbit coupling, and its ions at that structure, its Hartree–Fock orbitals and its dipole in small fields, in PySCF, 2 runs (22 to 23 atoms): 1,853 to 2,524 s each on 16 vCPUs (AMD EPYC).", "search over the ions' shapes, conformers and spins, with the learned potential OrbMol-v2, 4 runs (10 to 23 atoms): 28 to 230 s each on 4 vCPUs (AMD EPYC).", "ωB97X-D3(BJ) relaxations of a cation, with its vibrations, and its single points in four functionals and with spin–orbit coupling, in PySCF, 2 runs (22 to 23 atoms): 1,654 to 3,022 s each on 16 vCPUs (AMD EPYC).", "ωB97X-D3(BJ) relaxations of an anion, with its vibrations, and its single points in four functionals and with spin–orbit coupling, in PySCF, 2 runs (22 to 23 atoms): 4,175 to 5,378 s each on 16 vCPUs (AMD EPYC).", "ωB97X-D3(BJ) relaxations of a neutral species, with its vibrations, and its single points in four functionals and with spin–orbit coupling, and its ions at that structure, its Hartree–Fock orbitals and its dipole in small fields, in PySCF (13 atoms): 1,569 s on 8 vCPUs (AMD EPYC).", "ωB97X-D3(BJ) relaxations of a cation, with its vibrations, and its single points in four functionals and with spin–orbit coupling, in PySCF (13 atoms): 755 s on 8 vCPUs (AMD EPYC).", "ωB97X-D3(BJ) relaxations of an anion, with its vibrations, and its single points in four functionals and with spin–orbit coupling, in PySCF (13 atoms): 1,641 s on 8 vCPUs (AMD EPYC).", "ωB97X-D3(BJ) relaxations of a neutral species, with its vibrations, and its single points in four functionals and with spin–orbit coupling, and its ions at that structure, its Hartree–Fock orbitals and its dipole in small fields, in PySCF, 2 runs (1 to 10 atoms): 20 to 519 s each on 4 vCPUs (AMD EPYC).", "ωB97X-D3(BJ) relaxations of a cation, with its vibrations, and its single points in four functionals and with spin–orbit coupling, in PySCF, 2 runs (1 to 10 atoms): 14 to 537 s each on 4 vCPUs (AMD EPYC).", "ωB97X-D3(BJ) relaxations of an anion, with its vibrations, and its single points in four functionals and with spin–orbit coupling, in PySCF, 2 runs (1 to 10 atoms): 13 to 441 s each on 4 vCPUs (AMD EPYC)."]}